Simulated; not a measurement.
{"formula": "CsPtIO6", "space_group": "P312", "property": "orbital make-up of the electronic states", "method": {"name": "r²SCAN, with Löwdin's projections of the states", "program": "our DFT code", "known_error": "In our tests on 61 crystals, our DFT code and VASP agreed within 0.05 eV on a centre and 1 point on a share nine times in ten, but another choice of orbitals often changes a share by 10 to 60% of itself, and typically moves a centre by 0.1 eV, or by 0.3 for an early metal's d and 0.7 for a metal's p."}, "notes": ["Our DFT code projects the states on free atoms' orbitals, made orthogonal by Löwdin's method, and our own script averages over energy, so counts and shares are approximate.", "A shell's centre is the mean energy of the middle 80% of its filled states, over all its element's atoms, and its marks are the means around their 10% and 90% points. Its count includes its share of the bonds, so a formally empty shell has one too.", "What a shell has below the lowest energy that is counted, as in the 2s bands of N, O and F, is left out, so its count can be short.", "Energies are from the valence-band top, and states are counted down to −12 eV, or −17 for Cs 5p. A shell may have gaps between its marks, so its centre is a mean and needn't be a level. Weight in a distant band can pull a mark far out, and the centre too.", "The shares of the highest filled and the lowest empty state are means over any states that are degenerate with them. Those within 0.3 eV can differ, since a flatter band nearby can outweigh that state.", "The rest of the states lies in shells that aren't named, such as most elements' outer s, or in no orbital, as between the atoms. Most metals' empty p shells aren't projected on, so their neighbours' counts and shares take in part of that weight.", "The empty d shell of Cs isn't projected on, so the other atoms' shares take in part of that weight.", "These states are calculated without spin–orbit coupling, which would split Cs 5p, I 5p and Pt 5d.", "The remaining notes are on the crystal's structure and ground state.", "In our tests on compounds of Rh, Ir, Pd, Pt or Au with oxygen or a halogen, the gap in r²SCAN was typically 30 to 50% narrower than HSE06's, which may itself be too wide.", "With spin–orbit coupling a gap in r²SCAN is usually too narrow, so it needn't be nearer the real one than the gap without."], "structure": {"cell": {"a": 5.193, "c": 6.858}, "sites": [["Cs", "1a", 0, 0, 0], ["Pt", "1d", "1/3", "2/3", 0.5], ["I", "1f", "2/3", "1/3", 0.5], ["O", "6l", 0.3764, 0.0146, 0.656]], "relaxed_in": "r²SCAN", "starting_structure": "a calculated one from the Open Quantum Materials Database"}, "values": {"filled_shells": {"Cs 5p": {"electrons_per_atom": 6.0, "centre_eV": -6.29, "lower_mark_eV": -6.8, "upper_mark_eV": -5.1}, "Pt 5d": {"electrons_per_atom": 7.6, "centre_eV": -3.4, "lower_mark_eV": -6.7, "upper_mark_eV": -0.2}, "I 5p": {"electrons_per_atom": 1.5, "centre_eV": -6.67, "lower_mark_eV": -7.6, "upper_mark_eV": -3.2}, "O 2p": {"electrons_per_atom": 4.9, "centre_eV": -3.19, "lower_mark_eV": -6.8, "upper_mark_eV": -0.8}}, "shares_within_0.3_eV_of_the_valence_band_top_percent": {"O 2p": 60, "Pt 5d": 37, "I 5p": 1, "the rest": 2}, "shares_within_0.3_eV_of_the_conduction_band_bottom_percent": {"O 2p": 42, "Pt 5d": 38, "I 5p": 5, "the rest": 15}, "shares_of_the_highest_filled_state_percent": {"O 2p": 58, "Pt 5d": 38, "I 5p": 1, "the rest": 2}, "shares_of_the_lowest_empty_state_percent": {"O 2p": 41, "Pt 5d": 37, "I 5p": 5, "the rest": 16}}, "ground_state": {"method": "r²SCAN", "program": "our DFT code", "energy_above_hull_meV_per_atom": 3, "magnetic_order": "none"}, "notes_on_the_results": {"notes": ["The highest energy at which Cs 5p holds most of the states is −5.86 eV, with no empty range between that and the next filled states."]}, "run_times": {"this_property": ["Our DFT code, r²SCAN single point with density of states (9 atoms, 144 k-points, 1,352-point k-mesh for the density of states): 24 s on 16 vCPUs (Intel Xeon)."]}}